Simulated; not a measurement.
{"formula": "Gd2Pd2Cd", "space_group": "P4/mbm", "property": "Bader charges", "method": {"name": "r²SCAN, with Bader's analysis of the density", "program": "our DFT code", "known_error": "In our tests on over 100 crystals, our DFT code's and VASP's mean charges of an element differed by 0.01 e in the median, and by about 0.3 e at most, in perchlorates, where our DFT code's match a calculation with all the electrons."}, "notes": ["A Bader charge is not an oxidation state: in a salt it's usually smaller, and in an alloy it also counts how the atoms share the space.", "Our own script averages the atoms' charges, and gives any maximum of the density on a bond between two like atoms of a non-metal or metalloid to those atoms.", "Electrons between the atoms, as in an electride, count as an atom's unless the density has a maximum there.", "The remaining notes are on the crystal's structure and ground state.", "r²SCAN can choose the wrong magnetic order in a metal."], "values": {"mean_charges_e": {"Gd": 1.51, "Pd": -1.29, "Cd": -0.44}, "mean_basin_volumes_Å3": {"Gd": 18.2, "Pd": 24.7, "Cd": 26.1}}, "structure": {"cell": {"a": 7.688, "c": 3.787}, "sites": [["Gd", "4g", 0.1733, 0.6733, 0], ["Pd", "4h", 0.3716, 0.8716, 0.5], ["Cd", "2b", 0, 0, 0.5]], "relaxed_in": "r²SCAN", "starting_structure": "a calculated one from the Materials Project"}, "ground_state": {"method": "r²SCAN", "program": "our DFT code", "energy_above_hull_meV_per_atom": 0, "magnetic_order": "antiferromagnetic"}, "run_times": {"this_property": ["Our DFT code, r²SCAN single point with Bader charges (20 atoms, 200 k-points, spin-polarised): 83 s on 16 vCPUs (AMD EPYC)."]}}